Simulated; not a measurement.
{"series": "O on the N site of GaN in a stack of Al₂O₃ on GaN(0001), by its depth at interface 2, the N face, (000-1), of GaN under Al₂O₃", "what_changes": "its depth, and with it the local bonds and strain, and the potential of any built-in field, which in a glass is an accident of this small cell", "about": "These values are gathered from the members' own records, and the series may have further members that aren't given here. A pair of members is compared in the methods that have both. The methods disagree on it if two put it in opposite orders, each by more than any stated margin, and it's otherwise too close to tell if one is within that margin. Signs are counted likewise. A percentage is null where the mean size is within the margin. Agreement between methods doesn't show that they're right.", "quantities": [{"quantity": "the formation energy of charge +1, in eV, with atoms exchanged with their elements and the Fermi level at the valence edge of GaN", "methods_and_checks": ["Plane-wave PAW DFT, with waves that fade out about a cutoff of 510 eV and end at 561, the one k-point (¼, ¼, ¼) and 0.01 eV of Gaussian smearing. The meta-GGA r²SCAN and the screened hybrid HSE06 each relaxed all the atoms, at a fixed lattice. Each cell is a periodic stack of 200 to 350 atoms or so, and a charge's images are corrected for in a model of layered dielectrics. Each charge has the lowest form that a search found near that site with the charge kept at the defect. Where a level lies outside the stack's gap, one of its charges is only metastable, and may lie several eV over a form that gives its carrier to the bands. A layer's band edges are calculated apart, in the same functional on a k-mesh, and lined up by the potential at its inner atoms. They are the bulk material's, and lack a thin layer's confinement, though a monolayer's are those of the lone sheet. A crystal's have r²SCAN's shift from spin–orbit coupling, which nothing else has, and a glass's lie in the tails of its bands. Against 10 measured levels of dangling bonds at Si and SiC under SiO₂, HSE06 was 0.58 eV off on average (28% of the gap). That failed our check, as it did no better between like cases than predicting no change. On Si its +1/0 levels were on average 0.31 eV too low (28%), and its 0/−1 levels 0.13 eV too high (12%). On SiC those of a C adatom over a second-layer C, which may not be the measured centre, were 2.01 eV too high (62%). On the hollow site, which was tried afterwards, its +1/0 level was 0.43 eV too low (13%), and its 0/−1 level 0.92 eV too high (28%). Against 46 measured levels of main-group defects in bulk crystals, placed in the middle of such stacks' channels, HSE06 gave a value for 43, and was 0.13 eV off on average (7% of the gap). That missed our marks, but beat predicting no change between like cases. Against 24 measured levels of transition metals placed likewise, HSE06 was 0.18 eV off on average (13% of the gap). That passed our check. Against 9 measured levels in insulators, which are less surely assigned, HSE06 gave a value for 7, and was 0.54 eV off on average (8% of the insulator's calculated gap), mostly too low. That missed our marks, but beat predicting no change between like cases. Against 36 measured valence offsets at insulators, HSE06 was 0.73 eV off on average (36% of their size), mostly too low. That missed our marks, but beat predicting no change between like cases. HSE06's isotropic hyperfine couplings were a median of 22% from 9 measured ones. That missed our marks, but beat predicting no change between like cases. On Al₂O₃ on GaN(0001): The disorder of so small a cell leaves a built-in field of about 0.9 V/nm in the film, in HSE06, which shifts its levels with depth. The Al₂O₃ has partly ordered, following the crystal, with its O in five planes, so it is no true glass, though its band edges are taken as the glass's."], "members": [{"member": "1.1 Å into the GaN from interface 2, the N face, (000-1), of GaN under Al₂O₃ (at N11, which was bonded to three Ga and one Al)", "HSE06": -4.73, "HISS": -5.29, "r²SCAN": -4.16}, {"member": "3.5 Å into the GaN from interface 2, the N face, (000-1), of GaN under Al₂O₃ (at N40, which was bonded to four Ga)", "HSE06": -4.19, "HISS": -4.65, "r²SCAN": -3.65}, {"member": "6.1 Å into the GaN from interface 2, the N face, (000-1), of GaN under Al₂O₃ (at N71, which was bonded to four Ga)", "HSE06": -4.09, "HISS": -4.54, "r²SCAN": -3.56}], "agreement": {"margin": 0.05, "all methods": {"on_each_member's_sign": {"agree": 3, "disagree": 0}, "on_each_pair's_order": {"agree": 3, "disagree": 0}}, "HISS against HSE06": {"on_each_member's_sign": {"agree": 3, "disagree": 0}, "on_each_pair's_order": {"agree": 3, "disagree": 0}, "mean_difference": -0.49, "mean_absolute_difference_as_percent_of_the_mean_size": 11.3, "mean_absolute_difference_in_changes_between_members_as_percent_of_their_mean_size": 17.2}, "r²SCAN against HSE06": {"on_each_member's_sign": {"agree": 3, "disagree": 0}, "on_each_pair's_order": {"agree": 3, "disagree": 0}, "mean_difference": 0.547, "mean_absolute_difference_as_percent_of_the_mean_size": 12.6, "mean_absolute_difference_in_changes_between_members_as_percent_of_their_mean_size": 6.3}}}]}